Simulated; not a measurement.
{"formula": "GeTe", "space_group": "Cmcm", "property": "band gap under pressure", "method": {"name": "r²SCAN+rVV10, from cells of slightly less and more volume with the shape and atoms relaxed, at 0 K", "program": "dft", "known_error": "In our tests of r²SCAN on nine mostly stiff crystals without moments, the gap's dE/d ln V was on average 1.0 eV from the measured one and its dE/dP 7 meV per GPa, though a soft crystal's error per GPa can be many times that."}, "notes": ["Its molecules, chains or layers are only weakly bound to one another, so the modulus, and any slope per GPa, is rough.", "The slopes leave out spin–orbit coupling, which can change them."], "caution": "Some of these results are doubtful; see the notes after them.", "structure": {"cell": {"a": 4.216, "b": 12.279, "c": 4.269}, "sites": [["Ge", "4c", 0, 0.1479, 0.25], ["Te", "4c", 0, 0.3675, 0.25]], "relaxed_in": "r²SCAN+rVV10", "starting_structure": "a calculated one from the Open Quantum Materials Database"}, "values": {"gap_slope_with_pressure_meV_per_GPa": -155, "gap_slope_with_log_volume_eV": 4.29, "least_direct_gap_slope_with_log_volume_eV": null, "hydrostatic_bulk_modulus_GPa": 27.8}, "measured": ["Measured on GeTe (R3m): bulk modulus 49.9 GPa.", "Measured on GeTe (R3m): bulk modulus 36.7 GPa (resonant ultrasound spectroscopy at room temperature)."], "ground_state": {"method": "r²SCAN+rVV10", "program": "dft", "energy_above_hull_meV_per_atom": 83, "band_gap_eV": 0.21, "band_gap_with_spin_orbit_eV": 0.14, "magnetic_order": "none"}, "notes_on_the_results": {"notes": ["With 1% less and more volume (steps of 0.01 in ln V), and the shape and atoms relaxed, the pressure changes by +0.29 and −0.27 GPa, which is a bulk modulus of 27.8 GPa. Each 1% of volume changes a by 0.19%, b by 0.68% and c by 0.13%.", "The r²SCAN+rVV10 gap changes by −41 meV when squeezed and by +45 meV when stretched, so dE/d ln V is 4.29 eV and dE/dP is −154.7 meV per GPa.", "The least direct gap changes by −13 meV when squeezed and by +19 meV when stretched. Those make no single slope. The squeezed side alone gives a dE/d ln V of 1.28 eV and the stretched side 1.86, and neither counts as a result.", "In this method a strain lowers the structure's energy, so it is mechanically unstable, and these results are for it with its symmetry kept.", "The remaining notes are on the crystal's structure and ground state.", "The crystal lies 83 meV per atom above another structure of this formula, one from Alexandria in space group R-3m.", "Another structure of this formula, one from the Materials Project in space group R3m, lies 58 meV per atom below the crystal.", "In r²SCAN+rVV10, a gap as narrow as this crystal's is often half the real one, or less."]}, "run_times": {"this_property": ["r²SCAN+rVV10 relaxation in a fixed cell, 6 runs (4 atoms, 324 k-points): from 12 s (1 step) to 17 s (3 steps) on 4 vCPUs (Intel Xeon), summing to 87 s.", "r²SCAN+rVV10 single point with band energies, 3 runs (4 atoms, bands at 191 k-points): from 15 s to 16 s (both of those: 216 k-points) on 4 vCPUs (Intel Xeon), summing to 46 s.", "Together these used 8.9 vCPU-minutes."]}}